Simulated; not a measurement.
{"formula": "K3Cd2SbO6", "space_group": "C2/m", "property": "electric field gradients and quadrupole couplings", "method": {"name": "r²SCAN", "program": "dft", "known_error": "In our tests on 74 crystals, 83 quadrupole couplings of various elements lay typically 10% from the measured ones, and within 25% four times in five, though small ones can be far off."}, "notes": ["The gradients are for atoms at rest. Vzz is the tensor's principal value of largest size. A coupling is the size of eQVzz/h, for the isotope's tabulated quadrupole moment Q (Stone, IAEA, INDC(NDS)-0833, 2021). A site's number counts its element's sites in the structure's order.", "Spin–orbit coupling is left out, which can move the gradients at and beside Sb. In our tests it moved some heavy elements' by next to nothing, and Bi's in Bi₂Se₃ by over half.", "The remaining notes are on the crystal's structure and ground state.", "The gap of an oxide of Zn, Cd, In or tetravalent Sn in r²SCAN is often half the real one."], "values": {"sites": {"K1": {"Vzz_1e21_V_per_m2": -6.37, "asymmetry": 0.09, "isotope": "39K", "quadrupole_coupling_size_MHz": 9.28, "highest_NQR_line_MHz": 4.65}, "K2": {"Vzz_1e21_V_per_m2": -5.14, "asymmetry": 0.15, "isotope": "39K", "quadrupole_coupling_size_MHz": 7.49, "highest_NQR_line_MHz": 3.76}, "Cd": {"Vzz_1e21_V_per_m2": 7.9, "asymmetry": 0.12}, "Sb": {"Vzz_1e21_V_per_m2": 2.06, "asymmetry": 0.1, "Vzz_axis": "at 55° to its shortest bond (to O)", "isotope": "121Sb", "quadrupole_coupling_size_MHz": 27.1, "highest_NQR_line_MHz": 8.1}, "O1": {"Vzz_1e21_V_per_m2": 7.19, "asymmetry": 0.16, "isotope": "17O", "quadrupole_coupling_size_MHz": 4.45, "highest_NQR_line_MHz": 1.33}, "O2": {"Vzz_1e21_V_per_m2": 7.14, "asymmetry": 0.22, "isotope": "17O", "quadrupole_coupling_size_MHz": 4.42, "highest_NQR_line_MHz": 1.31}}}, "structure": {"cell": {"a": 5.797, "b": 10.029, "c": 6.353, "beta": 107.64}, "sites": [["K", "2a", 0, 0, 0], ["K", "4g", 0, 0.324, 0], ["Cd", "4h", 0, 0.1659, 0.5], ["Sb", "2d", 0, 0.5, 0.5], ["O", "4i", 0.2735, 0, 0.6895], ["O", "8j", 0.2084, 0.3542, 0.6859]], "relaxed_in": "r²SCAN", "starting_structure": "a calculated one from the Alexandria database"}, "ground_state": {"method": "r²SCAN", "program": "dft", "energy_above_hull_meV_per_atom": 0, "magnetic_order": "none"}, "notes_on_the_results": {"notes": ["By Löwdin's projections, Sb's p orbital along the axis of Vzz holds 0.63 electrons, and the two across it 0.63 each on average. These counts move charge from anions to cations, so they compare only between sites with like neighbours, and to about 0.03 electron. In our tests an imbalance of under 0.2 electron followed the gradient poorly."]}, "run_times": {"this_property": ["r²SCAN single point with electric field gradients (12 atoms, 240 k-points): 26 s on 4 vCPUs (Intel Xeon).", "r²SCAN single point (12 atoms, 240 k-points): 36 s on 4 vCPUs (Intel Xeon).", "Together these used 4.1 vCPU-minutes."]}}